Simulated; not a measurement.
{"formula": "Ag5IO6", "space_group": "R-3c", "property": "a U for most anions' p and metals' d shells, and the gap", "method": {"name": "ACBN0, starting from the crystal as relaxed in r²SCAN", "program": "Octopus 16.4; Quantum ESPRESSO 7.5", "run_in": "PBEsol+U by ACBN0", "as_run": ["Octopus calculated a U, less its J, for each shell below, from its own orbitals and occupations by ACBN0, self-consistently in PBEsol, without spin or spin–orbit coupling and with no atom moved."], "by_quantity": ["band gap: PBEsol with ACBN0's U's"], "in_general": "ACBN0 gives most anions' p shells and most metals' filled or filling d shells a U, from their Hartree–Fock energy, self-consistently in PBEsol without spin–orbit coupling. Its orbitals aren't orthogonalised, which can change gaps by 1 eV. A magnet starts from its ground state's order, and its orbitals' states aren't searched. On 67 crystals, four magnetic, our tests missed measured gaps by 0.5 eV on average, and by up to 2.4. Octopus calculates the U's and the bands, and Quantum ESPRESSO checks the gap with the same U's. Our own scripts read the gaps from them."}, "notes": ["Octopus calculated a U, less its J, for each shell below, from its own orbitals and occupations by ACBN0, self-consistently in PBEsol, without spin or spin–orbit coupling and with no atom moved.", "The band edges were sought on the k-mesh, and at the ground state's own edges and nearest valleys."], "values": {"band_gap_by_ACBN0_in_eV": 0.5, "mean_U_of_the_most_electronegative_anion's_p_shell_by_ACBN0_in_eV": 2.7}, "structure": {"cell": {"a": 5.9, "c": 32.557}, "sites": [["Ag", "12c", 0, 0, 0.1486], ["Ag", "18e", 0.2962, 0, 0.25], ["I", "6b", 0, 0, 0], ["O", "36f", 0.051, 0.2873, 0.4666]], "relaxed_in": "r²SCAN", "starting_structure": "a measured one from the Crystallography Open Database"}, "notes_on_the_results": {"notes": ["Hubbard U: Ag1 4d 6.51, Ag2 4d 6.78, I 5p 0.75 and O 2p 2.69 eV. No other shell gets one. A state counts towards a U by its share on that shell, so the U is smaller, often by half, where the shell's band mixes with another.", "Band gap: those U's give 0.50 eV (Quantum ESPRESSO, which checks it, gives 0.51 eV). It is indirect, and the least direct one is 0.57 eV. In plain PBEsol, on the same structure, there is no gap."]}, "run_times": {"this_calculation": ["Octopus, PBEsol ACBN0 self-consistent DFT+U ground state with a second run without U (24 atoms, 32 k-points, 36×68×36 real-space grid): 3.4 h on 32 vCPUs (Intel Xeon)."]}}